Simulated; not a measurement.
{"material": "amorphous B₇₈H₂₂ at 1.967 g/cm³", "family": "covalent amorphous films", "design": {"base": "B", "second": "H", "second_percent": 22, "third": null, "third_percent": 0, "fourth": null, "fourth_percent": 0, "packing": 90}, "nominal_atomic_percent": {"B": 78.0, "H": 22.0}, "method": "One cell of this glass, which learned potentials quenched from the melt and DFT then relaxed. One cell's values scatter about the glass's. Springs hindered gas molecules from forming while it was hot, and where there is Si they also hinder any O from bonding to C or H. The density is an input. So fast a quench leaves far more dangling bonds than a real film has, and the composition may really crystallise or unmix. VASP then calculated the cells in r²SCAN+rVV10 at one k-point, without spin. A cell counts as relaxed if no force is over 0.15 eV/Å. A learned potential proposes how the ions follow a strain or a field, and directions in which it slides are pinned. That can leave one cell's modulus a fifth too high. The moduli are Voigt's averages, an upper bound. Neighbours are counted within 0.4 Å of the sum of their covalent radii but not across four-membered rings, and their means are over the atoms other than hydrogen. The mean bond length averages each kind of bond's median, and leaves out bonds to hydrogen. The formation energy is from the elements' crystals and molecules, whose runs had their own cutoff and k-meshes, with no correction. The electrons' responses are plain r²SCAN's. The spectrum is of independent electrons on a finer mesh, with the empty bands raised by HSE06's shift. The index is at 633 nm, from ε∞ in a finite field, with that spectrum's dispersion. A defect's absorption can pull a cell's index below √ε∞.", "check_against_measurements": {"summary": "Against measurements on deposited films, at their measured densities, this method's mean error, and its root-mean-square error in a change, were: Young's modulus 15% high and 31% (9 cases, and 4 with no value); index 31% high and 76% (10 cases, and 7 with no value); dielectric constant κ 4% low and 23% (13 cases, and 1 with no value). Over amorphous materials of all sorts, they were 1% high and 2% for 50 bond lengths, and 1% high and 13% for 53 coordination numbers. The index did no better than predicting no change. No formation energy or thermal conductivity was compared.", "properties": {"Young's modulus": {"bar": "missed, with an error in a change of 31%, against a bar of 22% and 143% for predicting no change", "least_change_taken_as_resolved": "37%"}, "dielectric constant κ": {"bar": "missed, with an error in a change of 23%, against a bar of 15% and 40% for predicting no change", "least_change_taken_as_resolved": "27%"}, "mean bond length": {"bar": "missed, with an error in a change of 2.7% among films, against a bar of 2% and 22% for predicting no change", "least_change_taken_as_resolved": "4%"}, "mean coordination number": {"bar": "missed, with an error in a change of 13% (15% among films), against a bar of 10% and 69% for predicting no change", "least_change_taken_as_resolved": "17%"}}, "failed": {"refractive index": "an error in a change of 76%, against a bar of 3.5% and 18% for predicting no change"}}, "caution": "Some of these results are doubtful; see the notes after them.", "atoms_in_the_cell": {"B": 92, "H": 26}, "density_g_per_cm3": 1.967, "youngs_modulus_gpa": 252.003, "mean_coordination": 6.011, "mean_bond_length_angstrom": 1.792, "formation_energy_ev_per_atom": 0.114, "pressure_gpa": -1.966, "bulk_modulus_gpa": 125.524, "shear_modulus_gpa": 108.119, "hse06_gap_between_levels_at_gamma_ev": 0.853, "failures": ["It gave no response to a field. Its ε∞ was very uneven or far too large, as a level in the gap can make it, and is left out."], "structure_from_the_learned_potential": {"cubic_cell_side_angstrom": 9.516, "positions_angstrom": {"B": [[4.928, 6.783, 2.283], [2.29, 7.499, 0.371], [2.452, 7.648, 4.147], [3.738, 0.077, 1.729], [2.511, 5.943, 3.498], [2.387, 6.328, 1.69], [1.929, 5.095, 7.923], [0.934, 8.644, 0.601], [1.177, 0.594, 1.585], [3.781, 3.608, 6.149], [7.828, 4.002, 1.955], [9.146, 4.959, 0.942], [4.154, 2.354, 8.908], [2.84, 0.689, 5.841], [5.293, 2.224, 6.123], [0.386, 8.538, 2.267], [3.873, 8.317, 3.197], [3.753, 5.523, 2.356], [9.203, 3.008, 7.831], [0.905, 7.092, 1.368], [8.197, 4.356, 7.757], [9.142, 3.023, 4.933], [2.089, 9.359, 4.592], [2.168, 2.266, 6.548], [4.903, 0.713, 8.628], [8.984, 1.519, 5.676], [0.903, 2.725, 8.995], [5.429, 5.1, 8.067], [2.019, 6.592, 6.952], [6.641, 0.285, 1.626], [7.352, 2.881, 8.576], [2.169, 0.674, 7.423], [1.084, 6.947, 3.08], [5.14, 2.774, 1.228], [5.202, 7.436, 0.504], [1.168, 0.615, 3.35], [6.635, 8.579, 3.861], [8.734, 8.262, 5.16], [4.812, 3.523, 7.486], [5.286, 9.362, 0.505], [0.707, 3.358, 3.6], [8.366, 5.554, 8.966], [3.973, 3.67, 0.59], [3.194, 0.699, 8.783], [5.136, 1.126, 1.781], [5.397, 5.08, 6.256], [0.551, 2.819, 6.356], [1.921, 4.433, 4.175], [6.672, 3.559, 0.725], [7.318, 5.293, 0.86], [5.244, 7.485, 4.176], [0.654, 4.357, 5.278], [3.848, 9.299, 7.206], [7.318, 8.244, 2.227], [2.836, 1.304, 3.809], [2.536, 9.319, 0.573], [5.457, 6.614, 7.151], [4.226, 0.597, 3.198], [5.085, 9.204, 4.324], [3.59, 4.537, 3.71], [8.882, 1.865, 9.081], [0.002, 3.53, 2.036], [3.716, 3.683, 2.223], [5.568, 0.64, 7.044], [4.551, 6.548, 8.645], [9.325, 1.653, 3.896], [2.674, 3.004, 3.57], [6.002, 0.74, 3.272], [2.694, 4.612, 1.059], [0.411, 4.486, 8.65], [1.08, 3.894, 0.766], [4.703, 6.614, 5.572], [6.875, 4.617, 8.847], [0.429, 2.111, 0.998], [6.567, 6.966, 3.166], [3.914, 5.077, 5.265], [8.123, 2.463, 1.038], [0.2, 0.231, 4.83], [2.788, 6.6, 8.527], [2.981, 6.599, 5.519], [3.046, 3.618, 7.684], [6.719, 8.358, 0.6], [2.23, 5.011, 6.06], [3.775, 7.499, 7.111], [3.501, 2.16, 5.303], [5.803, 2.142, 7.959], [3.535, 5.012, 8.886], [2.342, 2.165, 8.318], [4.555, 0.611, 5.68], [3.734, 7.949, 1.34], [0.814, 8.41, 4.026], [6.583, 6.774, 1.425]], "H": [[7.407, 4.077, 3.062], [8.593, 8.519, 2.327], [9.474, 5.32, 5.374], [0.197, 6.26, 3.451], [8.034, 3.466, 4.902], [1.183, 0.028, 7.553], [7.194, 6.103, 3.687], [8.558, 6.681, 8.649], [6.562, 1.656, 3.753], [0.996, 7.204, 6.891], [7.454, 8.462, 9.191], [6.458, 7.264, 7.202], [6.528, 9.472, 6.879], [0.45, 0.721, 6.041], [8.645, 8.446, 6.334], [7.971, 1.211, 6.198], [8.4, 1.519, 3.191], [8.701, 0.732, 8.798], [6.353, 4.683, 5.684], [7.53, 8.798, 4.762], [6.14, 2.623, 5.407], [9.481, 6.27, 1.145], [7.559, 1.197, 1.391], [0.168, 8.751, 9.224], [8.704, 7.112, 4.892], [8.053, 4.793, 6.673]]}}, "structure_relaxed_by_dft": {"cubic_cell_side_angstrom": 9.516, "positions_angstrom": {"B": [[4.953, 6.759, 2.266], [2.281, 7.515, 0.36], [2.365, 7.566, 4.21], [3.709, 0.104, 1.737], [2.47, 5.959, 3.479], [2.444, 6.344, 1.64], [1.972, 5.055, 7.903], [0.933, 8.647, 0.607], [1.188, 0.617, 1.567], [3.933, 3.579, 6.074], [7.839, 3.996, 1.99], [9.173, 4.968, 0.944], [4.198, 2.356, 8.856], [2.847, 0.654, 5.804], [5.349, 2.255, 6.17], [0.434, 8.562, 2.314], [3.84, 8.431, 3.27], [3.762, 5.542, 2.337], [9.206, 3.001, 7.824], [0.938, 7.108, 1.395], [8.223, 4.381, 7.769], [9.121, 3.022, 4.937], [2.291, 9.307, 4.429], [2.096, 2.166, 6.483], [4.905, 0.721, 8.641], [8.928, 1.502, 5.666], [0.928, 2.733, 8.999], [5.416, 5.102, 8.085], [2.004, 6.593, 6.969], [6.665, 0.267, 1.651], [7.37, 2.884, 8.582], [2.172, 0.649, 7.42], [0.999, 6.922, 3.133], [5.157, 2.79, 1.235], [5.21, 7.433, 0.528], [1.081, 0.512, 3.358], [6.609, 8.594, 3.872], [8.678, 8.214, 5.221], [4.829, 3.531, 7.448], [5.325, 9.352, 0.505], [0.666, 3.371, 3.606], [8.375, 5.563, 8.986], [3.981, 3.673, 0.514], [3.21, 0.685, 8.744], [5.174, 1.157, 1.802], [5.37, 5.036, 6.251], [0.5, 2.792, 6.355], [1.876, 4.468, 4.139], [6.708, 3.564, 0.747], [7.351, 5.304, 0.881], [5.187, 7.507, 4.178], [0.648, 4.341, 5.276], [3.844, 9.294, 7.214], [7.326, 8.209, 2.262], [2.745, 1.388, 3.628], [2.532, 9.365, 0.558], [5.456, 6.62, 7.133], [4.233, 0.658, 3.204], [5.082, 9.233, 4.341], [3.559, 4.54, 3.694], [8.899, 1.872, 9.11], [0.044, 3.575, 2.041], [3.764, 3.711, 2.188], [5.59, 0.667, 7.002], [4.578, 6.547, 8.664], [9.306, 1.634, 3.883], [2.692, 3.035, 3.575], [6.018, 0.762, 3.281], [2.746, 4.65, 1.039], [0.434, 4.488, 8.633], [1.113, 3.929, 0.756], [4.676, 6.632, 5.584], [6.866, 4.61, 8.862], [0.453, 2.137, 0.998], [6.535, 6.957, 3.215], [3.887, 5.092, 5.244], [8.166, 2.511, 1.05], [0.069, 0.226, 4.834], [2.799, 6.603, 8.511], [2.957, 6.573, 5.537], [3.059, 3.594, 7.601], [6.75, 8.343, 0.644], [2.239, 5.001, 6.081], [3.798, 7.505, 7.139], [3.406, 2.18, 5.258], [5.837, 2.123, 7.972], [3.618, 5.043, 8.845], [2.323, 2.202, 8.24], [4.537, 0.616, 5.696], [3.74, 7.985, 1.364], [0.801, 8.41, 4.081], [6.585, 6.754, 1.448]], "H": [[7.431, 4.036, 3.108], [8.617, 8.49, 2.393], [9.469, 5.305, 5.396], [0.077, 6.254, 3.454], [7.997, 3.418, 4.868], [1.176, 0.008, 7.565], [7.168, 6.114, 3.764], [8.524, 6.693, 8.654], [6.597, 1.652, 3.794], [0.979, 7.2, 6.923], [7.493, 8.457, 9.241], [6.492, 7.211, 7.163], [6.559, 9.507, 6.869], [0.402, 0.662, 6.02], [8.519, 8.465, 6.378], [7.922, 1.213, 6.203], [8.423, 1.53, 3.115], [8.74, 0.739, 8.81], [6.353, 4.702, 5.687], [7.484, 8.82, 4.781], [6.194, 2.599, 5.426], [9.513, 6.328, 1.12], [7.566, 1.14, 1.387], [0.157, 8.707, 9.236], [8.622, 7.067, 4.963], [8.078, 4.833, 6.688]]}}, "notes_on_the_results": {"known_limit": "A later test found that the cells of amorphous B₇₈H₂₂ at 1.967 g/cm³ (a packing of 90) have partly unmixed. On average, B is 96% of the atoms in a cell's richer half and 58% in the other, where a random mix would give about 85% and 71%. The means over the cells may therefore depend on their size, and needn't be a uniform film's. "}, "run_times": ["melt and quenches on learned NEPs in LAMMPS, and an anneal on PET-MAD-S 1.6, 6 runs (118 atoms): 4,134 to 8,764 s each on 4 vCPUs (AMD EPYC, Intel Xeon).", "r²SCAN+rVV10 relaxation in VASP, 6 runs (118 atoms): 275 to 1,122 s each on 16 vCPUs (AMD EPYC).", "r²SCAN response to a field in VASP, 3 runs (118 atoms): 437 to 630 s each on 16 vCPUs (AMD EPYC, Intel Xeon).", "r²SCAN+rVV10 force constants in VASP, 2 runs (118 atoms): 513 to 541 s each on 16 vCPUs (AMD EPYC, Intel Xeon).", "r²SCAN+rVV10 elastic constants in VASP, 5 runs (118 atoms): 438 to 604 s each on 16 vCPUs (AMD EPYC, Intel Xeon).", "HSE06 levels in VASP, 4 runs (118 atoms): 40 to 62 s each on 16 vCPUs (AMD EPYC, Intel Xeon).", "r²SCAN optical spectrum in VASP, 4 runs (118 atoms): 149 to 199 s each on 16 vCPUs (AMD EPYC).", "r²SCAN response to a field in VASP, with no result: 1,600 s on 16 vCPUs (AMD EPYC).", "r²SCAN+rVV10 elastic constants in VASP, with no result: 491 s on 16 vCPUs (AMD EPYC).", "r²SCAN+rVV10 force constants in VASP, with no result: 416 s on 16 vCPUs (AMD EPYC)."]}